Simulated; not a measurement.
{"formula": "La4PBr5", "space_group": "C2/m", "property": "band gap", "method": {"name": "HSE06, without phonons or spin–orbit coupling", "program": "dft", "known_error": "In our tests HSE06 closed several narrow gaps, of up to 0.3 eV, and an optical one of 0.75 eV. A zero can also be false where the real crystal has a lower symmetry."}, "notes": ["The calculation keeps the crystal's symmetry, so it could miss a gap that needs orbitals or charges to order, or atoms to pair."], "structure": {"cell": {"a": 18.684, "b": 4.192, "c": 8.577, "beta": 105.1}, "sites": [["La", "4i", 0.1544, 0, 0.0862], ["La", "4i", 0.5023, 0, 0.2267], ["P", "2a", 0, 0, 0], ["Br", "2c", 0, 0, 0.5], ["Br", "4i", 0.3307, 0, 0.1725], ["Br", "4i", 0.3279, 0, 0.6496]], "relaxed_in": "r²SCAN+rVV10", "starting_structure": "a calculated one from the Open Quantum Materials Database"}, "values": {"band_gap_eV": 0.0}, "ground_state": {"method": "r²SCAN+rVV10", "program": "dft", "energy_above_hull_meV_per_atom": 9, "band_gap_eV": 0.0, "magnetic_order": "none"}, "run_times": {"this_property": ["HSE06 single point with band energies (10 atoms, 80 k-points, bands at 10 k-points): 48 s on 32 vCPUs (Intel Xeon)."]}}